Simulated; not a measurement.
{"material": "amorphous Ge₂₅S₆₇Se₈", "nominal_atomic_percent": {"Ge": 25.0, "S": 67.0, "Se": 8.0}, "how_its_cells_were_made": "A learned potential (a NEP) cooled 6 melts of about 100 atoms (starting temperature 1200 K) at 0.7 K/ps, under 0.3 GPa, and another, PET-MAD, annealed them. VASP, in r²SCAN+rVV10 without spin, then relaxed each glass's atoms and volume at 0 K. The melts were cooled under a load, which was chosen to bring six trial glasses near their measured densities. So fast a quench leaves more disorder than a real glass has, and the composition may really crystallise or unmix.", "cell": "Number 1 of 6. One cell's values scatter about the glass's.", "atoms_in_the_cell": {"Ge": 25, "S": 67, "Se": 8}, "structure": {"method": "A learned potential's quench, last relaxed in r²SCAN+rVV10 by our DFT code.", "cubic_cell_side_angstrom": 14.173, "positions_angstrom": {"Ge": [[10.33, 7.97, 1.08], [12.43, 5.33, 9.31], [5.6, 13.43, 5.58], [8.96, 13.57, 4.38], [9.01, 5.29, 1.0], [9.08, 11.83, 11.01], [3.21, 6.79, 1.43], [2.54, 13.46, 6.43], [0.17, 3.38, 4.65], [11.69, 2.79, 10.55], [5.68, 4.93, 9.38], [2.96, 13.24, 3.08], [9.19, 2.49, 2.75], [2.9, 5.39, 4.54], [2.4, 6.93, 12.28], [3.94, 0.7, 0.25], [8.64, 10.46, 8.57], [5.07, 2.47, 11.73], [6.33, 13.28, 12.6], [12.29, 10.21, 1.31], [2.47, 4.06, 10.08], [3.19, 11.9, 12.69], [11.7, 1.34, 4.75], [9.63, 9.27, 6.08], [11.42, 0.08, 11.77]], "S": [[1.96, 11.69, 1.73], [3.6, 2.15, 10.09], [1.24, 13.91, 8.18], [7.6, 9.25, 7.02], [3.58, 4.85, 2.48], [7.23, 3.61, 2.94], [3.33, 10.82, 0.49], [10.62, 10.6, 7.55], [14.08, 10.87, 7.47], [6.97, 4.4, 1.05], [6.77, 6.85, 9.11], [13.72, 12.89, 7.53], [8.43, 12.64, 12.96], [4.29, 2.78, 13.77], [12.76, 0.94, 2.84], [0.79, 3.4, 8.78], [5.01, 12.51, 3.61], [5.8, 13.71, 0.54], [9.53, 10.09, 3.99], [9.08, 0.3, 2.34], [11.23, 12.29, 10.74], [1.84, 4.76, 12.07], [3.48, 8.44, 2.97], [2.58, 14.03, 12.88], [2.27, 3.4, 5.35], [5.49, 8.57, 3.29], [12.44, 7.7, 7.16], [13.64, 2.78, 2.59], [11.49, 13.94, 13.98], [3.01, 1.11, 2.2], [11.19, 3.63, 8.54], [10.1, 10.15, 0.68], [6.09, 4.42, 11.5], [10.89, 13.57, 5.51], [1.08, 6.38, 0.88], [7.46, 0.47, 5.65], [6.06, 6.77, 4.19], [4.17, 0.78, 6.31], [5.17, 11.63, 11.68], [0.75, 7.75, 13.55], [11.76, 7.44, 9.09], [13.75, 5.49, 4.14], [7.94, 12.5, 9.19], [10.33, 3.48, 1.12], [1.81, 11.39, 10.93], [12.71, 11.55, 3.08], [9.92, 1.7, 11.36], [1.33, 13.52, 4.57], [13.28, 2.08, 6.12], [8.01, 4.85, 6.98], [9.2, 6.82, 2.64], [0.19, 5.27, 8.14], [3.59, 5.64, 8.98], [12.77, 10.1, 4.58], [2.31, 8.12, 10.36], [3.44, 11.38, 6.55], [5.35, 11.84, 7.14], [12.43, 4.71, 11.44], [8.56, 5.91, 8.61], [12.47, 8.04, 1.76], [10.12, 2.93, 4.73], [6.56, 0.88, 11.28], [0.95, 9.55, 11.01], [8.84, 9.64, 10.64], [1.09, 6.69, 4.84], [0.4, 10.23, 5.56], [8.08, 11.52, 4.02]], "Se": [[13.34, 1.11, 10.86], [13.55, 13.22, 14.17], [10.81, 7.21, 5.75], [6.63, 3.33, 7.89], [4.66, 6.4, 5.83], [4.41, 7.14, 13.59], [13.55, 10.93, 13.62], [9.74, 6.64, 13.39]]}}, "density": {"method": "The volume that VASP's r²SCAN+rVV10 gave after the learned potential's quench.", "known_error": "It was about 4% under the measured density in 32 chalcogenide glasses and films.", "g_per_cm3": 2.68}, "thermal_conductivity": {"method": "Calculated by the harmonic theory of Allen and Feldman, in r²SCAN+rVV10 without spin, by our plane-wave PAW DFT code. That relaxed the cell's atoms again at its volume, to 0.003 eV/Å, and found its force constants by perturbation theory, at 300 eV and Γ. They were interpolated to 4×4×4 wavevectors, with the long-ranged forces of the Born charges. A mode's diffusivity sums its couplings to the others by the heat flux, and we gave that sum's delta function a Gaussian's standard deviation of 0.61 meV, which is four spacings of the lower half of the modes. The modes have Bose–Einstein statistics, and the structure is frozen at every temperature. Anharmonicity, the long free paths of sound waves, any electrons' heat and a film's interfaces are left out.", "known_error": "It usually reads low, and it failed its check on changes. For about 35 chalcogenide glasses and films at room temperature, it gave a median of about 0.75 of the measured value, and 0.6 to 1.15 for eight in ten. Most bulk selenides read about 0.7, as did Ge₂Sb₂Te₅, the best-measured film, while one laboratory's films and two Te-rich glasses mostly read high. It followed the changes among bulk Ge–Ga–Se glasses, but among like tellurides it did worse than assuming none. Other temperatures are unchecked, and many such glasses soften or crystallise below 600 K.", "at_300_k_w_per_m_k": 0.154, "along_x_y_and_z_at_300_k_w_per_m_k": [0.162, 0.169, 0.13], "by_temperature_w_per_m_k": {"100 K": 0.126, "150 K": 0.139, "200 K": 0.147, "250 K": 0.151, "300 K": 0.154, "400 K": 0.157, "500 K": 0.158, "600 K": 0.159}}, "dielectric_response": {"method": "Perturbation theory in r²SCAN+rVV10 by our DFT code, on one shifted k-point, with the ions' part from the harmonic modes at Γ. One soft mode can dominate that part in a cell.", "known_error": "These weren't checked against measurements, and defect levels in a quenched cell's gap can inflate them. In 99 chalcogenide cells the electronic constant was a median 6% above that of a method in VASP, and the static one 9%.", "electronic_dielectric_constant": 4.42, "static_dielectric_constant": 5.53, "mean_born_charges_e": {"Ge": 2.38, "S": -0.83, "Se": -0.51}}, "run_times": ["r²SCAN+rVV10 relaxation, perturbation theory with a field and Allen–Feldman sums in our DFT code (100 atoms): 630 s on 16 vCPUs (AMD EPYC)."]}